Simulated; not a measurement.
{"formula": "MgAuZnGa", "space_group": "R3m", "property": "Bader charges", "method": {"name": "r²SCAN, with Bader's analysis of the density", "program": "our DFT code", "known_error": "In our tests on over 100 crystals, our DFT code's and VASP's mean charges of an element differed by 0.01 e in the median, and by about 0.3 e at most, in perchlorates, where our DFT code's match a calculation with all the electrons."}, "notes": ["A Bader charge is not an oxidation state: in a salt it's usually smaller, and in an alloy it also counts how the atoms share the space.", "Our own script averages the atoms' charges, and gives any maximum of the density on a bond between two like atoms of a non-metal or metalloid to those atoms.", "Electrons between the atoms, as in an electride, count as an atom's unless the density has a maximum there.", "The values leave out spin–orbit coupling."], "structure": {"cell": {"a": 4.358, "c": 13.229}, "sites": [["Mg", "3a", 0, 0, 0], ["Au", "3a", 0, 0, 0.2006], ["Zn", "3a", 0, 0, 0.7833], ["Ga", "3a", 0, 0, 0.5749]], "relaxed_in": "r²SCAN", "starting_structure": "a calculated one from the Alexandria database"}, "values": {"mean_charges_e": {"Mg": 1.59, "Au": -1.49, "Zn": 0.0, "Ga": -0.1}, "mean_basin_volumes_Å3": {"Mg": 6.5, "Au": 28.4, "Zn": 18.7, "Ga": 18.9}}, "ground_state": {"method": "r²SCAN", "program": "our DFT code", "energy_above_hull_meV_per_atom": 65, "magnetic_order": "none"}, "notes_on_the_results": {"notes": ["The remaining notes are on the crystal's structure and ground state.", "The crystal's relaxation began in space group Cm with 4 atoms in the primitive cell, and ended within 0.03 Å of the higher symmetry of space group R3m."]}, "run_times": {"this_property": ["Our DFT code, r²SCAN single point with Bader charges (4 atoms, 2,925 k-points): 23 s on 16 vCPUs (AMD EPYC)."]}}